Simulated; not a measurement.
{"formula": "AsP", "space_group": "P-3m1", "property": "orbital make-up of the electronic states", "method": {"name": "r²SCAN+rVV10, with Löwdin's projections of the states", "program": "our DFT code", "known_error": "In our tests on 61 crystals, our DFT code and VASP agreed within 0.05 eV on a centre and 1 point on a share nine times in ten, but another choice of orbitals often changes a share by 10 to 60% of itself, and typically moves a centre by 0.1 eV, or by 0.3 for an early metal's d and 0.7 for a metal's p."}, "notes": ["Our DFT code projects the states on free atoms' orbitals, made orthogonal by Löwdin's method, and our own script averages over energy, so counts and shares are approximate.", "A shell's centre is the mean energy of the middle 80% of its filled states, over all its element's atoms, and its marks are the means around their 10% and 90% points. Its count includes its share of the bonds, so a formally empty shell has one too.", "Energies are from the Fermi level, and states are counted down to −17 eV. A shell may have gaps between its marks, so its centre is a mean and needn't be a level. Weight in a distant band can pull a mark far out, and the centre too.", "Densities of states are of both spins, and are converged to about 5%, except beside narrow peaks and in dips. Those at the Fermi level are averaged over about 0.1 eV, so beside a steep edge they take in its tail.", "The rest of the states lies in shells that aren't named, such as most elements' outer s, or in no orbital, as between the atoms."], "caution": "The crystal's structure or ground state is in some doubt; see the notes after the results.", "values": {"filled_shells": {"As 4s": {"electrons_per_atom": 1.8, "centre_eV": -11.33, "lower_mark_eV": -15.2, "upper_mark_eV": -4.5}, "As 4p": {"electrons_per_atom": 3.1, "centre_eV": -4.65, "lower_mark_eV": -10.8, "upper_mark_eV": -2.1}, "P 3p": {"electrons_per_atom": 3.3, "centre_eV": -4.34, "lower_mark_eV": -10.4, "upper_mark_eV": -1.9}}, "states_at_the_fermi_level_per_eV_per_atom": 0.058, "mean_states_per_eV_per_atom_in_ranges_from_the_fermi_level": {"−1.5 to 0 eV": 0.11, "−0.3 to 0 eV": 0.042, "0 to 0.3 eV": 0.091, "0 to 1.5 eV": 0.36}, "shares_at_the_fermi_level_percent": {"P 3p": 43, "As 4p": 37, "As 4s": 8, "the rest": 13}, "states_at_the_fermi_level_per_eV_per_atom_of_its_element": {"As 4s": 0.009, "As 4p": 0.043, "P 3p": 0.05}}, "structure": {"cell": {"a": 3.436, "c": 9.209}, "sites": [["As", "2d", "1/3", "2/3", 0.1839], ["P", "2d", "1/3", "2/3", 0.675]], "relaxed_in": "r²SCAN+rVV10", "starting_structure": "a calculated one from the Alexandria database"}, "ground_state": {"method": "r²SCAN+rVV10", "program": "our DFT code", "energy_above_hull_meV_per_atom": 70, "magnetic_order": "none"}, "notes_on_the_results": {"notes": ["Within 1.5 eV of the Fermi level the density of states, per eV and atom and averaged over about 0.1 eV, is highest (0.78) at the upper end of that range. Within 1.5 eV of the Fermi level it is lowest (0.034) at −0.05 eV.", "The remaining notes are on the crystal's structure and ground state.", "The crystal's relaxation moved far from the starting structure.", "Another structure of this formula, one from the Materials Project in space group C2/m, lies 45 meV per atom below the crystal.", "The ground state's bands, in r²SCAN+rVV10, touch or overlap only slightly, and that functional can close a real gap."]}, "run_times": {"this_property": ["Our DFT code, r²SCAN+rVV10 single point with density of states (4 atoms, 576 k-points, 3,388-point k-mesh for the density of states): 10 s on 16 vCPUs (Intel Xeon)."]}}